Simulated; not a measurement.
{"formula": "YNiSb", "space_group": "F-43m", "property": "the band gap in the modified Becke–Johnson potential, a semilocal stand-in for a hybrid", "method": {"name": "the mBJ potential, starting from the crystal as relaxed in r²SCAN", "program": "VASP 6.6.1", "run_in": "mBJ", "in_general": "Tran and Blaha's potential (2009) is made for gaps. It is self-consistent on the ground state's structure and magnetic order, without spin–orbit coupling. In our tests against measured gaps, it erred by 0.2 eV without bias for 29 common s–p semiconductors, where r²SCAN was 0.55 too low. mBJ averaged 0.7 too low for wide-gap insulators, 0.4 for empty d shells and 1.3 for copper(I). Open d shells can be far off. VASP gives the potential and its levels, and our own scripts find the band edges.", "caveats": ["The authors of mBJ fitted its two parameters to the measured band gaps of 23 solids, and this crystal may have been among them."]}, "values": {"band_gap_in_mBJ_in_eV": 0.33, "excess_of_the_least_direct_gap_over_the_band_gap_in_mBJ_in_eV": 0.8}, "structure": {"cell": {"a": 6.33}, "sites": [["Y", "4a", 0, 0, 0], ["Ni", "4c", 0.25, 0.25, 0.25], ["Sb", "4b", 0.5, 0.5, 0.5]], "relaxed_in": "r²SCAN", "starting_structure": "a measured one from the Crystallography Open Database"}, "notes_on_the_results": {"notes": ["Band gap in mBJ, by VASP, on the structure that r²SCAN gave: 0.33 eV, indirect, from Γ to X. The least direct gap is 1.12 eV, at a point near k = (0.13, 0.04, 0.01). Here k is in the reciprocal axes of the conventional cell.", "The potential's strength c, which follows from the cell's mean of |∇ρ|/ρ, is 1.19. Becke and Johnson's own potential has c = 1.", "Band gap in r²SCAN itself, by our DFT code in the ground state: 0.40 eV, indirect, from Γ to X."]}, "run_times": {"this_calculation": ["VASP, mBJ ground state and band-edge search (3 atoms, 7×7×7 k-mesh): 70 s on 16 vCPUs (AMD EPYC)."]}}